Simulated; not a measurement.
{"formula": "Ti6FeZn2", "space_group": "P-62m", "property": "a calculation that gave no result", "of": {"calculation": "a calculation of field gradients", "settings": {"element": "Zn", "spin_orbit": false}}, "method": {"name": "a calculation of field gradients, for the crystal as relaxed in r²SCAN", "program": "dft"}, "notes": ["The remaining notes are on the crystal's structure and ground state.", "r²SCAN puts the magnetic metals Cr, Fe and Co too low in energy beside many of their compounds, so one that has been made can seem unstable, most of all where that element is among its competing phases.", "r²SCAN can give a metal moments that are too large, or that the real one lacks, and can choose the wrong order."], "structure": {"cell": {"a": 7.357, "c": 3.04}, "sites": [["Ti", "3f", 0.3898, 0, 0], ["Ti", "3g", 0.747, 0, 0.5], ["Fe", "1a", 0, 0, 0], ["Zn", "2d", "1/3", "2/3", 0.5]], "relaxed_in": "r²SCAN", "starting_structure": "a calculated one from the Alexandria database"}, "ground_state": {"method": "r²SCAN", "program": "dft", "energy_above_hull_meV_per_atom": 83, "magnetic_order": "antiferromagnetic"}, "notes_on_the_results": {"notes": ["The electrons settled in another state when they were calculated again."]}, "run_times": {"this_calculation": ["r²SCAN single point with electric field gradients, 2 runs (18 atoms, 672 k-points, spin-polarised): 11 to 15 min each on 16 vCPUs (Intel Xeon).", "r²SCAN single point with electric field gradients (18 atoms, 672 k-points, spin-polarised): 37 min on 32 vCPUs (Intel Xeon).", "Together these used 27 vCPU-hours."]}}